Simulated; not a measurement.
{"formula": "PbSn2Po3", "space_group": "Immm", "property": "optical response and colour of a metal", "method": {"name": "r²SCAN+rVV10", "program": "dft", "known_error": "In our tests on 21 metals, its reflectance near 633 nm missed the measured one by 4 percentage points in the median, but by 19 to 28 in copper, TiN and AuAl₂, and in an earlier test by 38 in VN."}, "notes": ["The spectrum is that of independent particles, without local fields or spin–orbit coupling. The free electrons' damping isn't calculated, but taken as 0.1 eV. The transitions between bands are smeared by 0.1 eV, and their lifetimes, which would smooth peaks and dips, are left out.", "A reflectance is a flat surface's at normal incidence, and the colour is that of its mirror reflection in daylight. They and ε are means over polarisations. The film is free-standing and has that mean ε, and the sunlight is AM1.5G. The sphere is far smaller than the wavelength, and a value for a range is a mean over photon energy.", "The remaining notes are on the crystal's structure and ground state.", "Nearly all the compounds of Po from which the hull is built are copies of like elements' compounds, so a missing competing phase is likelier than usual."], "caution": "Some of these results are doubtful; see the notes after them.", "structure": {"cell": {"a": 4.608, "b": 6.53, "c": 13.835}, "sites": [["Pb", "2a", 0, 0, 0], ["Sn", "4i", 0, 0, 0.3349], ["Po", "2d", 0.5, 0, 0.5], ["Po", "4j", 0.5, 0, 0.1712]], "relaxed_in": "r²SCAN+rVV10", "starting_structure": "a guess, made by putting other elements into another crystal's structure, with its cell estimated from like compounds, by learned potentials and a fit to DFT's volumes"}, "values": {"unscreened_plasma_energy_of_free_electrons_eV": null, "polarisation_of_plasmon_and_onset": "none, as they are those of the mean ε", "lowest_plasmon_eV": null, "interband_onset_eV": null, "reflectance_percent": {"450 nm": 82, "550 nm": 79, "633 nm": 79, "650 nm": 79}, "permittivity_at_633_nm": {"ε1": -34, "ε2": 41}, "interband_ε2": {"0.5 eV": 18, "0.75 eV": 31, "1 eV": 55, "1.25 eV": 101, "1.5 eV": 107, "2 eV": 38, "3 eV": 7.8, "5 eV": 1.1}, "plasmonic_quality_−ε1/ε2_at_633_nm": 0.81, "colour_CIELAB": {"L*": 91, "a*": 0, "b*": -2, "C*": 2}, "sunlight_absorbed_by_an_opaque_piece_percent": 24, "daylight_through_a_10_nm_film_percent": 10, "width_of_hyperbolic_range_eV": 0.0, "absorption_of_a_small_sphere_in_water_um2_per_um3": {"400 to 700 nm": 6.4, "700 to 1350 nm": 1.3}, "mean_interband_ε2_from_800_to_2500_nm": 65}, "ground_state": {"method": "r²SCAN+rVV10", "program": "dft", "energy_above_hull_meV_per_atom": 8, "magnetic_order": "none"}, "notes_on_the_results": {"notes": ["In this method it is a semimetal, whose few free carriers depend on how the Fermi level is smeared. Their plasma energy comes out about 0.3 eV (0.2 along a, 0.3 along b and 0.3 along c), which is too rough to count as a value, and the plasmon gets none either.", "Up to 8 eV, the mean ε₂ of the transitions between bands has local peaks of 122 at 1.4 eV and 6.0 at 6.5 eV. It is already over 1 at 0.3 eV, the lowest energy that is looked at, so no onset is given.", "Between 0.5 and 5 eV, a small sphere of it in water absorbs with its most prominent peak at 4.70 eV, where its cross-section for each volume is 366 μm² per μm³ and ε is −3.4 + 1.3i. The sphere's plasmon needs ε₁ near −3.5 and a small ε₂.", "The remaining notes are on the crystal's structure and ground state.", "The ground state's bands, in r²SCAN+rVV10, touch or overlap only slightly, and that functional can close a real gap."]}, "run_times": {"this_property": ["r²SCAN+rVV10 single point with independent-particle optics (6 atoms, 160 k-points, 56 empty bands, k·p interpolation between the k-points): 25 min on 4 vCPUs (Intel Xeon)."]}}